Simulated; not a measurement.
{"formula": "BaZnPF", "space_group": "P4/nmm", "property": "point defect", "of": {"defect": "Zn vacancy"}, "method": {"name": "DD-RSH-CAM supercell at one k-point, with the atoms held where r²SCAN left them after a search in PBEsol, and corrected for its size", "program": "VASP 6.6.1, with our DFT code for the band gap and the permittivities, and pydefect 0.10.1 for the correction"}, "notes": ["Charges from +4 to −2 were calculated, in a supercell of 64 atoms whose images lie 11.7 Å apart. There, at one mean-value k-point, away from Γ, VASP relaxed 26 defect structures with PBEsol, and then, with r²SCAN, the best at each charge that the defect held. A relaxation stops, often at its first step in the second functional, once it is predicted to gain under 4 meV more in the first or 8 meV in the second, and that gain is counted. One that runs out of steps may have up to 50 meV left. The size correction (after Kumagai and Oba) uses a static permittivity of 12.8 to 17.4 by axis.", "At a charge of 0 or above, the vacancy's holes can bond the anions around it in many ways. So further starting structures brought those anions together, or moved one towards the empty site. The most promising new structures, if any, were also relaxed in r²SCAN, and count where it finds them clearly lower. A still lower one isn't ruled out.", "In our tests on seven alkali halides, DD-RSH-CAM's gap was within 0.45 eV of the measured one in five, and 0.8 and 1.3 eV too wide in the two fluorides. So this gap may be too wide, and levels may lie nearer one edge or both than is given."], "caution": "Some of these results are doubtful; see the notes after them.", "structure": {"origin_choice": 2, "cell": {"a": 4.141, "c": 9.497}, "sites": [["Ba", "2c", 0.25, 0.25, 0.3312], ["Zn", "2a", 0.75, 0.25, 0], ["P", "2c", 0.25, 0.25, 0.8531], ["F", "2b", 0.75, 0.25, 0.5]], "relaxed_in": "r²SCAN", "starting_structure": "a measured one from the Crystallography Open Database"}, "values": {"host_band_gap_eV": 1.74, "stable_charges": [3, 0, -2], "further_charges_may_be_stable": true, "transition_levels": [{"charges": "+3/0", "above_valence_band_eV": 0.42, "below_conduction_band_eV": 1.32}, {"charges": "0/-2", "above_valence_band_eV": 0.53, "below_conduction_band_eV": 1.22}]}, "ground_state": {"method": "r²SCAN", "program": "our DFT code", "energy_above_hull_meV_per_atom": 0, "magnetic_order": "none"}, "notes_on_the_results": {"notes": ["VASP then ran DD-RSH-CAM on six of the defect's structures and on the perfect cell, with the atoms held. Those are the states that were stable in r²SCAN or might become so, and the hybrid hasn't tested any other charge. The valence-band top is the perfect cell's highest level, moved by r²SCAN's step from its k-point to the true top, and the gap of 1.7 eV is DD-RSH-CAM's by our DFT code. DD-RSH-CAM's share of exact exchange falls from 100% at short range to 16% at long range, which is the inverse of the crystal's electronic permittivity, and is half way between at 0.4 Å.", "A charge of +4 isn't counted, since its last carriers may belong to the host, and stay near the defect only in so small a cell. But it may be a real state of the defect.", "The study in r²SCAN doesn't give +3 as a stable charge. In the hybrid, our test of the orbitals doesn't show the last carriers there to be the band's own. They may still lie largely on the host's atoms, so that charge is less sure.", "A hybrid can put a charge's structures and spins in another order than r²SCAN does, and tends to favour bonds between anions. So any other one that r²SCAN had relaxed was to be repeated too, if by r²SCAN's differences of energy it would come within 0.2 eV of being stable in DD-RSH-CAM, or within 0.8 eV where it has more such bonds than r²SCAN's choice. That added two runs, at a charge of +4 and +2. For the charge of +2, a state with one more such bond lies 0.10 eV below the first one that DD-RSH-CAM ran, and takes its place. r²SCAN had put it about as low as its own choice.", "As the Fermi level rises through the gap, the defect's charge seems to go from +4 to +3, then 0, then −2. (+4/+3) isn't settled, and came out 0.34 eV above the valence-band top and 1.40 eV below the conduction-band bottom. (+3/0) lies 0.42 eV above the valence-band top and 1.32 eV below the conduction-band bottom. It takes more than one electron at once (negative U), and there the charge +2 lies 0.03 eV higher and +1 lies 0.73 eV higher. (0/−2) lies 0.53 eV above the valence-band top and 1.22 eV below the conduction-band bottom. It takes more than one electron at once (negative U), and there the charge −1 lies 0.34 eV higher by a hydrogen-like estimate.", "At a charge of −2, its 4 nearest P (at first 2.50 Å away) move about 0.1 Å outwards, and its 4 nearest Zn (at first 2.93 Å away) move about 0.15 Å inwards. At a charge of 0, its 4 nearest P (at first 2.50 Å away) move by up to 0.2 Å outwards and 0.8 Å inwards, and its 4 nearest Zn (at first 2.93 Å away) move by up to 0.5 Å outwards and 0.2 Å inwards, and two P have formed a bond of 2.34 Å. At a charge of +3, with one unpaired electron and 34% of the atoms' spin on two P and two Zn, one P atom nearby moves 2.5 Å, into the empty site, and then has 3 P at 2.28 to 2.31 Å. At a charge of +4, one P atom nearby moves 2.4 Å, into the empty site, and then has 3 P at 2.23 to 2.28 Å.", "At a charge of +3 and +4 it has in effect become P on Zn's site beside a vacancy of P. No barrier to that change was calculated, so a plain vacancy may persist, with other levels. Only the nearest neighbours are listed, so longer bonds may be left out.", "The remaining notes are on the crystal's structure and ground state.", "At its size, the gap in r²SCAN is typically 20 to 40% too narrow, by our tests, and can be under half the real one."], "on_the_method": {"known_error": "This sort of defect wasn't checked systematically, but donors' levels deeper than 0.1 eV were 0.4 eV from measured ones on average, and anion vacancies' 0.2 eV."}}, "run_times": {"this_property": ["Our DFT code, r²SCAN DFPT permittivity and Born charges with their ground state (8 atoms, 256 k-points, further k-points of its own for the field's response): 37 s on 16 vCPUs (AMD EPYC).", "Our DFT code, RPA@r²SCAN dielectric matrix at one q-point with its ground state (8 atoms, 4 k-points, 679 empty bands, 150 eV screening cutoff): 15 s on 16 vCPUs (Intel Xeon).", "Our DFT code, DD-RSH-CAM single point (8 atoms, 147 k-points): 35 s on 16 vCPUs (Intel Xeon).", "Our DFT code, r²SCAN single point (8 atoms, 64 k-points): 8 s on 4 vCPUs (AMD EPYC).", "Our DFT code, HSE06 single point (8 atoms, 147 k-points): 25 s on 16 vCPUs (Intel Xeon).", "Our DFT code, r²SCAN single point with band energies (8 atoms, 147 k-points, bands at 4 k-points): 6 s on 4 vCPUs (Intel Xeon).", "Our DFT code, r²SCAN DFPT Γ-point phonons, permittivity and Born charges with their ground state (8 atoms, 256 k-points, further k-points of its own for the field's response): 48 s on 16 vCPUs (AMD EPYC).", "pydefect, finite-size charge corrections, 34 runs: 1 to 4 s each on 4 vCPUs, summing to 79 s.", "Its runs, timed or not, include those on the perfect crystal, and the semilocal search for the defect's structures."]}}